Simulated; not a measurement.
{"formula": "Ti6RhC4", "space_group": "Cmcm", "property": "plasma frequency and Fermi velocity", "method": {"name": "r²SCAN", "program": "The DFT code and BoltzTraP2 26.3.1", "known_error": "In our tests on 28 metals, its plasma frequencies missed the measured ones by 13% in the median and were mostly too high, most of all in the magnets Fe and FeSn, at 1.7 and 2.6 times the measured."}, "notes": ["BoltzTraP2 interpolated the bands from 1043 irreducible k-points. The sums over the Fermi surface are at 300 K, without spin–orbit coupling. The plasma frequency is Drude's, unscreened. All electrons are taken to have one mean free path λ, which isn't calculated. Correlations that make electrons heavier are left out."], "structure": {"cell": {"a": 3.075, "b": 10.321, "c": 16.44}, "sites": [["Ti", "4a", 0, 0, 0], ["Ti", "4c", 0, 0.1533, 0.25], ["Ti", "8f", 0, 0.2758, 0.5772], ["Ti", "8f", 0, 0.4598, 0.1487], ["Rh", "4c", 0, 0.8389, 0.25], ["C", "8f", 0, 0.0915, 0.1218], ["C", "8f", 0, 0.3614, 0.0392]], "relaxed_in": "r²SCAN", "starting_structure": "a calculated one from the Alexandria database"}, "values": {"plasma_frequency_eV": 2.15, "rms_fermi_velocity_1e5_m_per_s": 2.66, "resistivity_times_mean_free_path_1e-16_ohm_m2": 31.2, "lowest_plasma_frequency_eV": 1.81, "highest_plasma_frequency_eV": 2.62, "resistivity_times_mean_free_path_along_best_axis_1e-16_ohm_m2": 23.4, "resistivity_times_mean_free_path_along_worst_axis_1e-16_ohm_m2": 41.5}, "ground_state": {"method": "r²SCAN", "program": "dft", "energy_above_hull_meV_per_atom": 39, "magnetic_order": "none"}, "notes_on_the_results": {"notes": ["The plasma frequency is 2.62 eV along a, 1.93 along c and 1.81 along b, with a root mean square of 2.15. On their own k-mesh, these sums have 0.30 states per eV and atom at the Fermi level.", "The resistivity times λ is 23.4 × 10⁻¹⁶ Ω m² along a, 34.3 along c and 41.5 along b, with a harmonic mean of 31.2."]}, "run_times": {"this_property": ["r²SCAN single point with band energies, 8 runs (22 atoms, 216 k-points): from 19 s (bands at 72 k-points) to 56 s (bands at 521 k-points) on 16 vCPUs (Intel Xeon), summing to 5.6 min.", "BoltzTraP2, band interpolation and Boltzmann transport, 4 runs (22 atoms, 9 bands): from 2 s (72 irreducible k-points) to 6 s (1,043 irreducible k-points) on 4 vCPUs (AMD EPYC), summing to 14 s.", "Together these used 91 vCPU-minutes."]}}